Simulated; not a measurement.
{"formula": "BiCrNbO6", "space_group": "Cmm2", "property": "relaxed structure and formation energy", "method": {"name": "r²SCAN+U (U = 1 eV on Cr)", "program": "dft", "known_error": "On oxides and halides with a U in our tests, it missed measured formation enthalpies by 0.03 eV per atom and volumes by 1% on average. Its competing phases and elements may have used any of our builds. Put on one zero, their energies agreed within 0.13 meV per atom in nine of ten, but about one magnetic run in fifty ended in another state."}, "notes": ["A learned potential took the relaxation's first steps, and DFT finished it. No distortion of lower symmetry was looked for, except any that an order of spins or orbitals brings, so the crystal may be unstable against one.", "The values with spin–orbit coupling rest on a further run, with no atom moved and the spins started along c. All the others leave it out. In our tests on four compounds of Pb, formation energies lay 0.12 eV per atom below measured enthalpies on average without the coupling, and 0.03 below with it.", "The hull is built from a list of measured and predicted phases of these elements, in the same method. Most of those were relaxed by a learned potential and then loosely by DFT, which in a few left the potential's cell as it was.", "The energies of the metals with a U, and of O₂, F₂ and Cl₂, each have a shift that is fitted to measured formation enthalpies.", "A label such as Bi1 counts that element's sites, in the structure's order.", "Our list of phases has no other structure of this formula, so none was compared.", "In our tests on oxides, the gap in r²SCAN with a U missed measured ones by 0.5 eV on average, and was about as often too wide as too narrow.", "r²SCAN+U can choose the wrong magnetic order, or give one to a crystal that really has none."], "caution": "Some of these results are doubtful; see the notes after them.", "values": {"formation_energy_eV_per_atom": -2.175, "energy_above_hull_meV_per_atom": 120, "band_gap_eV": 0.27, "gap_is_direct": false, "least_direct_gap_eV": 0.54, "density_g_per_cm3": 6.81, "volume_Å3_per_atom": 12.18, "magnetic_order": "ferrimagnetic", "kind_of_order_is_decided_in_this_method": true, "net_moment_μB_per_formula_unit": 0.0, "formation_energy_with_spin_orbit_eV_per_atom": -2.119, "band_gap_with_spin_orbit_eV": 0.29, "dimensions_of_bonding": 3, "is_polar": true, "nearest_neighbours_Å": {"Nb–O": 1.89, "Cr–O": 1.97, "Bi–O": 2.12}, "neighbours": {"Bi1": "6 O (2 at 2.24, 2 at 2.25 and 2 at 2.40 Å) [BiO₆ octahedron, angles 71 to 106°]", "Bi2": "6 O (2 at 2.12, 2 at 2.13 and 2 at 2.14 Å) [BiO₆ octahedron, angles 78 to 100°]", "Cr1 and Cr2": "6 O at 1.97 to 2.03 Å [CrO₆ octahedron, angles 71 to 103°]", "Nb1 and Nb2": "6 O at 1.89 to 2.12 Å [NbO₆ octahedron, angles 74 to 101°]", "O1, O3, O4, O5 and O6": "1 Cr at 1.97 to 2.03 Å, 1 Nb at 1.94 to 2.12 Å and 1 Bi at 2.12 to 2.25 Å", "O2": "1 Nb at 1.89 Å, 1 Cr at 1.97 Å (Nb–O–Cr 144°) and 1 Bi at 2.40 Å"}, "shortest_distances_of_other_pairs_Å": {"Bi–Cr": 3.15, "Cr–Nb": 3.18, "Bi–Nb": 3.2}, "lowest_mixture_of_other_formulas": [{"formula": "BiNbO4", "space_group": "Pnna", "share_of_atoms": 0.667, "formation_energy_eV_per_atom": -2.403, "structure_is_from": "the Materials Project"}, {"formula": "CrO2", "space_group": "P4_2/mnm", "share_of_atoms": 0.333, "formation_energy_eV_per_atom": -2.077, "structure_is_from": "the Materials Project"}], "energy_above_that_mixture_meV_per_atom": 120}, "structure": {"cell": {"a": 6.701, "b": 6.844, "c": 9.562}, "sites": [["Bi", "2a", 0, 0, 0], ["Bi", "2b", 0, 0.5, 0.4867], ["Cr", "2a", 0, 0, 0.3298], ["Cr", "2b", 0, 0.5, 0.8172], ["Nb", "2a", 0, 0, 0.6621], ["Nb", "2b", 0, 0.5, 0.1525], ["O", "4d", 0.1841, 0, 0.4907], ["O", "4d", 0.2074, 0, 0.7953], ["O", "4d", 0.2098, 0, 0.1827], ["O", "4e", 0, 0.2958, 0.3191], ["O", "4e", 0, 0.3027, 0.6607], ["O", "4e", 0, 0.328, 0.9906]], "relaxed_in": "r²SCAN+U (U = 1 eV on Cr)", "before_relaxation": {"source": "a calculated one from the Alexandria database", "space_group": "P4_2nm", "cell": {"a": 4.853, "c": 9.754}, "sites": [["Bi", "2a", 0, 0, 0], ["Cr", "2a", 0, 0, 0.3276], ["Nb", "2a", 0, 0, 0.6684], ["O", "4c", 0.1746, 0.1746, 0.496], ["O", "4c", 0.2026, 0.2026, 0.1782], ["O", "4c", 0.2054, 0.2054, 0.8099]]}}, "notes_on_the_results": {"notes": ["The crystal's relaxation began in space group P4_2nm with 18 atoms in the primitive cell, and didn't keep that symmetry.", "Through its 6 O, each Bi shares edges with 1 Cr and 1 Nb, and corners with 4 Cr and 4 Nb. Through its 6 O, each Cr shares edges with 1 Bi and 1 Nb, and corners with 4 Bi and 4 Nb. Through its 6 O, each Nb shares edges with 1 Bi and 1 Cr, and corners with 4 Bi and 4 Cr.", "The formation energy is relative to rhombohedral Bi, Cr's fitted energy, bcc Nb and O₂'s fitted energy.", "Its opposed Cr moments are equal, as in an antiferromagnet, and it counts as ferrimagnetic only because no symmetry relates their sites.", "Against the structure on which the magnetic orders were first compared, the lowest one's relaxation strains the crystal by up to 1.1% and shifts atoms by up to 0.15 Å.", "Occupations of the d shells' natural orbitals, out of 1 for each spin, with U = 1 eV on Cr: Cr1, majority 0.97 × 2, 0.96, 0.30, 0.29 and minority 0.24, 0.23, 0.09 × 2, 0.08; Cr2, majority 0.97 × 2, 0.96, 0.31, 0.30 and minority 0.23 × 2, 0.09 × 2, 0.06.", "The electrons with a U may settle in several states, and this is the lowest that a search found in this cell.", "The band gap is indirect, from the zone-boundary point k = (0.5, 0.5, 0.5) to the zone-boundary point k = (0, 1, 0). Both edges of the gap belong to the spin of the positive moments. The least direct gap within one spin lies at the zone-boundary point k = (0, 1, 0). Here k is in the reciprocal axes of the conventional cell.", "Spin–orbit coupling changes the gap by at most a third, and on average narrows the direct gaps by under a third of the least one, so the bands are taken not to be inverted by it."]}, "run_times": {"relaxation_and_ground_state": ["The learned potential PET-OMat, first guess at the structure, which DFT may not use (18 atoms): 10 s on 4 vCPUs (AMD EPYC).", "r²SCAN+U single point, 14 runs: from 16 s (18 atoms, 128 k-points, light settings) to 47 s (36 atoms, 18 k-points, spin-polarised, light settings) on 4 vCPUs (AMD EPYC), summing to 6.8 min.", "r²SCAN+U single point, 25 runs (spin-polarised): from 15 s (18 atoms, 128 k-points, light settings) to 49 s (36 atoms, 96 k-points) on 16 vCPUs (AMD EPYC), summing to 12 min.", "r²SCAN+U search for the lowest filling of the orbitals, 3 runs (spin-polarised, light settings): from 32 s (18 atoms, 16 k-points) to 44 s (18 atoms, 18 k-points) on 4 vCPUs (AMD EPYC), summing to 1.8 min.", "r²SCAN+U relaxation, 6 runs (spin-polarised): from 21 s (18 atoms, 108 k-points, 6 steps) to 2.1 min (36 atoms, 96 k-points, 15 steps) on 16 vCPUs (AMD EPYC), summing to 6.0 min.", "r²SCAN+U single point with band energies, 2 runs (18 atoms, 192 k-points, spin-polarised): 16 s (bands at 9 k-points) and 20 s (bands at 104 k-points) on 16 vCPUs (AMD EPYC).", "r²SCAN+U single point with band energies (18 atoms, 72 k-points, bands at 11 k-points, spin-polarised): 38 s on 4 vCPUs (AMD EPYC).", "r²SCAN+U+SOC single point with band energies, 2 runs (18 atoms, 72 k-points): 24 s (bands at 11 k-points) and 32 s (with a search for the band edges over many further k-points) on 16 vCPUs (AMD EPYC).", "Together these used 5.8 vCPU-hours."]}}